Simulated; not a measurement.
{"formula": "Li6Si2O7", "space_group": "P-42_1m", "property": "lattice thermal conductivity", "of": {"temperature_K": 600}, "method": {"name": "the phonons' Boltzmann equation with three-phonon, four-phonon and isotope scattering, and wave-like tunnelling between branches, on forces from r²SCAN", "program": "The DFT code, phono3py 4.13 and FourPhonon 1.3, with our own scripts for the force constants", "known_error": "In our tests near 300 K, some in PBEsol, crystals that were too anharmonic for this method or had imaginary modes came out at 0.3 to 4 times the measured value."}, "notes": ["An element's sites are numbered in the order in which the structure lists them.", "Wavevectors q are in the reciprocal axes of the conventional cell.", "The remaining notes are on the crystal's structure and ground state.", "The gap in r²SCAN is typically 20 to 30% too narrow, by our tests."], "caution": "Some of these results are doubtful; see the notes after them.", "values": {"conductivity_W_per_m_K": null}, "structure": {"cell": {"a": 7.693, "c": 4.83}, "sites": [["Li", "4e", 0.1109, 0.6109, 0.1854], ["Li", "8f", 0.0827, 0.136, 0.2036], ["Si", "4e", 0.3558, 0.8558, 0.3212], ["O", "2c", 0, 0.5, 0.8157], ["O", "4e", 0.3692, 0.8692, 0.656], ["O", "8f", 0.0985, 0.1635, 0.7897]], "relaxed_in": "r²SCAN", "starting_structure": "a measured one from the Crystallography Open Database"}, "ground_state": {"method": "r²SCAN", "program": "dft", "energy_above_hull_meV_per_atom": 16, "magnetic_order": "none"}, "notes_on_the_results": {"notes": ["The conductivity isn't settled, since at 600 K the calculated widths of its phonons are on average 11.5% of their frequencies, and we trust this perturbation theory only up to 8%. Without four-phonon scattering, whose calculated rates are unsure once they are so high, the mean width would be 7.5%. The fitted force constants give no imaginary phonon.", "The solution itself came to 2.11 W/(m K), as a mean over directions. That and the figures below may be far off, and count as no values. In our tests, crystals that were too anharmonic mostly came out at 0.4 to 0.9 times their measured conductivities, but CuI at 4 times. The force constants were fitted to the forces in 48 randomly displaced supercells, with Born charges found by perturbation theory with r²SCAN.", "By direction, the solution came to 2.23 W/(m K) in the plane of a and b, and 1.86 along c.", "The heat capacity is 3.84 MJ/(m³ K). In displacements as large as classical thermal motion's, the cubic forces are 23% of the harmonic ones. The strongest bonds set that figure, which says little of a loosely held atom. Over all the modes, most of which carry little heat, the phonons' widths are on average 11.5% of their frequencies, and would be 7.5% without four-phonon scattering. Four-phonon collisions make 26% of the scattering of those that carry the heat.", "Half of the heat is carried by phonons below 71 cm⁻¹, and nine tenths below 306, in a spectrum that reaches 1070 and whose widest gap runs from 699 to 846. Half is carried by free paths of over 3.9 nm, in modes that hold 0.27% of the heat capacity. Half is carried by phonons that are faster than 4.3 km/s, and half by those that live longer than 1.1 ps. These medians follow whichever modes still carry the heat, so more scattering can raise them.", "By frequency, in steps of 100 cm⁻¹ from zero, the shares of the heat are 63, 22, 5, 3, 2 and 2%, with 3% above 600. By branch, counted from the lowest at each wavevector, the first 6 carry 21, 24, 21, 4, 4 and 3%, and the other 84 together 23%.", "These are the 8 modes with the largest shares of the heat on this mesh of 175 wavevectors, each with its number of equivalent wavevectors, its frequency, speed and lifetime, and their joint share: branch 2 at q = (1/5, 0, 0), ×4, 53 cm⁻¹, 5.7 km/s, 4.0 ps, 9.5%; branch 1 at q = (1/5, 0, 0), ×4, 41 cm⁻¹, 4.7 km/s, 5.2 ps, 8.2%; branch 3 at q = (1/5, 0, 0), ×4, 71 cm⁻¹, 7.7 km/s, 1.4 ps, 6.2%; branch 3 at q = (0, 0, 1/7), ×2, 71 cm⁻¹, 7.0 km/s, 2.8 ps, 5.9%; branch 2 at q = (0, 0, 1/7), ×2, 48 cm⁻¹, 4.7 km/s, 5.4 ps, 5.3%; branch 1 at q = (0, 0, 1/7), ×2, 48 cm⁻¹, 4.7 km/s, 5.4 ps, 5.3%; branch 1 at q = (1/5, 0, 1/7), ×8, 59 cm⁻¹, 4.3 km/s, 1.7 ps, 4.4%; branch 3 at q = (1/5, 0, 1/7), ×8, 100 cm⁻¹, 6.0 km/s, 0.65 ps, 3.2%. The modes nearest Γ also stand for the longer waves that the mesh misses, so their shares, and those of the lowest frequencies, depend on the mesh. The four-phonon rates are sampled at random, so the lifetime and share of a mode that is scattered mostly that way can be far off.", "It would be 16% higher without four-phonon scattering, the same with one isotope of each element, and the same by relaxation times. Tunnelling between modes gives 63% of it, or 1.3 W/(m K), which is left out of the shares of the heat above. Our own correction for the longest sound waves, which phono3py's mesh samples poorly, gives 8% of the conductivity. In grains of 100 nm, whose walls scatter every phonon, it is 2.02 W/(m K), or 96% as much. That includes 1.3 W/(m K) of tunnelling, which was calculated again with the walls' scattering added to the modes' widths. Of the heat in those grains, tunnelling aside, half is carried below 88 cm⁻¹ and nine tenths below 342, and the lowest three branches carry 62%. With tunnelling, the conductivity within such a grain is 2.16 W/(m K) along a, 2.16 along b and 1.75 along c. Tunnelling isn't calculated again for the mean values without four-phonon scattering and with one isotope of each element, but is held at 1.3 W/(m K).", "By the fitted force constants, the lowest optical mode at Γ is 133 cm⁻¹, moving the atoms mostly perpendicular to c, with 86% of its kinetic energy on O (45% on O3 and 36% on O1); and the lowest mode of the waves that double the cell, at M, is 49 cm⁻¹, moving the atoms mostly perpendicular to c, with 71% of its kinetic energy on O (43% on O3 and 16% on O1), 17% on Li and 12% on Si. A mode can be low because its atoms are heavy, so these shares needn't show which atom is held most loosely.", "At 600 K its phonons are strongly damped. Heat then also shifts their frequencies, which is left out, and can change the value by a third or more.", "A separate calculation of its harmonic spectrum, by frozen waves, found no imaginary mode at its own wavevectors."]}, "run_times": {"this_property": ["Drawing of randomly displaced supercells: 3 s on 4 vCPUs (Intel Xeon).", "r²SCAN single point, 45 runs: from 10 s (90 atoms, 4 k-points) to 1.9 min (150 atoms, 4 k-points) on 4 vCPUs, summing to 24 min.", "r²SCAN single point, 5 runs (150 atoms): from 8 s (2 k-points) to 23 s (2×2×2 k-mesh) on 16 vCPUs (AMD EPYC), summing to 78 s.", "r²SCAN single point, 2 runs: 3 s (150 atoms, 4 k-points) and 3 s (120 atoms, 2×2×2 k-mesh) on one H100 GPU.", "r²SCAN DFPT permittivity and Born charges with their ground state (30 atoms, 45 k-points, further k-points of its own for the field's response): 30 s on 4 vCPUs (Intel Xeon 6975P-C).", "phono3py and FourPhonon, phonon Boltzmann transport with three-phonon scattering and randomly sampled four-phonon processes, after a fit of force constants to given forces (30 atoms, 175 three-phonon q-points): 3.2 min on 16 vCPUs (AMD EPYC).", "Together these used 2.8 vCPU-hours and 6 s of an H100."]}}